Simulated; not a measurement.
{"formula": "MnNi4In", "space_group": "F-43m", "property": "plasma frequency and Fermi velocity", "method": {"name": "r²SCAN", "program": "The DFT code and BoltzTraP2 26.3.1", "known_error": "In our tests on 28 metals, its plasma frequencies missed the measured ones by 13% in the median and were mostly too high, most of all in the magnets Fe and FeSn, at 1.7 and 2.6 times the measured."}, "notes": ["BoltzTraP2 interpolated the bands from 104 irreducible k-points. The sums over the Fermi surface are at 300 K, without spin–orbit coupling. The plasma frequency is Drude's, unscreened. All electrons are taken to have one mean free path λ, which isn't calculated. Correlations that make electrons heavier are left out.", "These are the figures of the magnetic order that is given, and can change much with that order.", "The remaining notes are on the crystal's structure and ground state.", "r²SCAN can give a metal moments that are too large, or that the real one lacks, and can choose the wrong order."], "structure": {"cell": {"a": 6.734}, "sites": [["Mn", "4a", 0, 0, 0], ["Ni", "16e", 0.625, 0.625, 0.625], ["In", "4c", 0.25, 0.25, 0.25]], "relaxed_in": "r²SCAN", "starting_structure": "a calculated one from the Alexandria database"}, "values": {"plasma_frequency_eV": 5.53, "rms_fermi_velocity_1e5_m_per_s": 5.08, "resistivity_times_mean_free_path_1e-16_ohm_m2": 9.32, "spin_polarisation_of_current_percent": 55}, "ground_state": {"method": "r²SCAN", "program": "dft", "energy_above_hull_meV_per_atom": 77, "magnetic_order": "ferromagnetic"}, "notes_on_the_results": {"notes": ["The mean plasma frequency is 4.87 eV for the majority spin and 2.62 eV for the minority spin, which add in squares. In these sums the two spins have 0.20 and 0.37 states per eV and atom, with root-mean-square velocities of 7.56 and 2.99 × 10⁵ m/s. With one relaxation time, the current's spin polarisation is 55%, in favour of the majority spin."]}, "run_times": {"this_property": ["r²SCAN single point with band energies, 2 runs (6 atoms, 11×11×11 k-mesh, spin-polarised): 18 s (bands at 45 k-points) and 24 s (bands at 104 k-points) on 4 vCPUs (AMD EPYC).", "r²SCAN single point with band energies (6 atoms, 11×11×11 k-mesh, bands at 320 k-points, spin-polarised): 24 s on 16 vCPUs (AMD EPYC).", "BoltzTraP2, band interpolation and Boltzmann transport, 2 runs (6 atoms, 12 bands): 33 s (104 irreducible k-points) and 38 s (45 irreducible k-points) on 4 vCPUs (AMD EPYC).", "Together these used 14 vCPU-minutes."]}}